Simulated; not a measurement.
{"formula": "Y2MnNi3P4", "space_group": "P-4m2", "property": "electric field gradients and quadrupole couplings", "method": {"name": "r²SCAN", "program": "our DFT code", "known_error": "In our tests on 74 crystals, none a known magnet or with a U, 83 quadrupole couplings lay typically 10% from the measured ones, but small ones can be far off, and in four salts with nearly degenerate d orbitals Fe's Mössbauer splittings were mostly 1.6 to 3 times too large."}, "notes": ["The gradients are for atoms at rest. Vzz is the tensor's principal value of largest size. A coupling is the size of eQVzz/h, for the isotope's tabulated quadrupole moment Q (Stone, IAEA, INDC(NDS)-0833, 2021). A site's number counts its element's sites in the structure's order.", "The gradients are those of the magnetic state, whose order, uneven filling of the orbitals or slight distortion can give a site a gradient or an asymmetry that the structure's symmetry forbids. Where it makes a site's atoms differ, the largest is given. An NQR line leaves out the hyperfine field of that order, which would split it.", "The remaining notes are on the crystal's structure and ground state.", "r²SCAN can give a metal moments that are too large, or that the real one lacks, and can choose the wrong order."], "caution": "Some of these results are doubtful; see the notes after them.", "values": {"sites": {"Y": {"Vzz_1e21_V_per_m2": -0.24, "asymmetry": 0.94}, "Mn": {"Vzz_1e21_V_per_m2": -0.01}, "Ni1": {"Vzz_1e21_V_per_m2": -0.41, "asymmetry": 0.0, "isotope": "61Ni", "quadrupole_coupling_size_MHz": 1.61, "highest_NQR_line_MHz": 0.806}, "Ni2": {"Vzz_1e21_V_per_m2": 1.21, "asymmetry": 0.63, "isotope": "61Ni", "quadrupole_coupling_size_MHz": 4.72, "highest_NQR_line_MHz": 2.51}, "P1": {"Vzz_1e21_V_per_m2": -4.84, "asymmetry": 0.0}, "P2": {"Vzz_1e21_V_per_m2": -5.92, "asymmetry": 0.0}, "P3": {"Vzz_1e21_V_per_m2": -1.83, "asymmetry": 0.64}}}, "structure": {"cell": {"a": 3.985, "c": 9.243}, "sites": [["Y", "2g", 0, 0.5, 0.2617], ["Mn", "1a", 0, 0, 0], ["Ni", "1b", 0.5, 0.5, 0], ["Ni", "2g", 0, 0.5, 0.6125], ["P", "1c", 0.5, 0.5, 0.5], ["P", "1d", 0, 0, 0.5], ["P", "2g", 0, 0.5, 0.8608]], "relaxed_in": "r²SCAN", "starting_structure": "a calculated one from the Alexandria database"}, "ground_state": {"method": "r²SCAN", "program": "our DFT code", "energy_above_hull_meV_per_atom": 87, "magnetic_order": "antiferromagnetic"}, "notes_on_the_results": {"notes": ["At Mn, a coarser mesh of k-points changes the gradient by 271%.", "By Löwdin's projections, Mn's d orbitals hold 5.78 electrons, and dxy + dx²−y² − (dxz + dyz)/2 − dz² is −0.04, with z along the axis of Vzz. These counts move charge from anions to cations, so they compare only between sites with like neighbours, and to about 0.03 electron. A positive imbalance makes Vzz more positive, but uneven p orbitals, which aren't counted, often outweigh it.", "The gradient at Ni1 and Ni2 is less sure than the known error says. In our repeats of gradients over 0.3 × 10²¹ V/m² that passed our other checks, our DFT code's and VASP's sizes differed by over a quarter at 17 of 48 sites of Ni and 12 of 44 of Ir, against 4% of all others.", "At Y, Ni1, Ni2, P1, P2 and P3, a coarser mesh of k-points may change the gradient by up to a quarter, or by 0.04 × 10²¹ V/m² where it is small.", "At Mn the asymmetry comes out as 0.00, with Vzz along c, and 55Mn's coupling and highest NQR line as 0.046 and 0.014 MHz. Only Vzz is given as a value, and it shows only that the gradient is near zero, since in a metal so small a one may be mostly the k-mesh's noise.", "Where the asymmetry is near 1, Vzz's sign and axis say little."]}, "run_times": {"this_property": ["Our DFT code, r²SCAN single point with electric field gradients, 2 runs (20 atoms, spin-polarised): 54 s (392 k-points) and 92 s (800 k-points) on 16 vCPUs (AMD EPYC).", "Our DFT code, r²SCAN single point (20 atoms, 400 k-points, spin-polarised): 71 s on 16 vCPUs (AMD EPYC).", "Together these used 58 vCPU-minutes."]}}